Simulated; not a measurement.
{"formula": "Ag2AlBS4", "space_group": "I-4", "property": "Raman spectrum", "method": {"name": "harmonic modes at Γ, from force constants, Born charges and Raman tensors by perturbation theory in r²SCAN, with Placzek's formula for a powder's areas at 532 nm and 300 K, off resonance", "program": "The DFT code, with our own scripts for the modes, their symmetries and their areas", "known_error": "In our tests on 40 insulators, half of 110 measured Raman lines were met within 1.4%, and nine in ten within 7%; the line of largest area was the one that is measured strongest in 8 of 10 crystals (whose spectra we took from memory), and no efficiency was set against a measured one."}, "notes": ["Strongest means of largest area. Widths aren't calculated, and a narrow line may stand taller.", "Only a few kinds of bond are examined in naming a mode's motion, so it may also stretch others.", "The remaining notes are on the crystal's structure and ground state.", "r²SCAN puts Cu's and Ag's filled d levels too high, so such a compound's gap is typically 0.6 to 1.1 eV too narrow, and can close."], "caution": "Some of these results are doubtful; see the notes after them.", "values": {"lines_allowed_by_symmetry": 15, "strongest_line_cm-1": 306, "strongest_line_percent_of_area": 31, "strongest_line_efficiency_1e-9_per_cm_per_sr": 350, "total_efficiency_1e-9_per_cm_per_sr": 1100, "lines": [{"frequency_cm-1": 37, "symmetry": "E", "area_percent_of_strongest": null, "kinetic_energy_and_motion": "Ag 84%"}, {"frequency_cm-1": 59, "symmetry": "B", "area_percent_of_strongest": 26, "kinetic_energy_and_motion": "Ag 96%"}, {"frequency_cm-1": 93, "symmetry": "B", "area_percent_of_strongest": 65, "kinetic_energy_and_motion": "Ag 43%, S 35%, Al 18%"}, {"frequency_cm-1": 127, "symmetry": "E", "area_percent_of_strongest": 44, "kinetic_energy_and_motion": "Ag 44%, S 39%"}, {"frequency_cm-1": 210, "symmetry": "E", "area_percent_of_strongest": 23, "kinetic_energy_and_motion": "S 79%; turns BS₄ groups"}, {"frequency_cm-1": 258, "symmetry": "B", "area_percent_of_strongest": 6, "kinetic_energy_and_motion": "S 71%, Al 25%"}, {"frequency_cm-1": 263, "symmetry": "A", "area_percent_of_strongest": "<1", "kinetic_energy_and_motion": "S 100%; bends BS₄ groups"}, {"frequency_cm-1": 292, "symmetry": "E", "area_percent_of_strongest": 20, "kinetic_energy_and_motion": "S 70%, Al 20%; bends BS₄ groups"}, {"frequency_cm-1": 306, "symmetry": "A", "area_percent_of_strongest": 100, "kinetic_energy_and_motion": "S 100%; turns BS₄ groups"}, {"frequency_cm-1": 317, "symmetry": "B", "area_percent_of_strongest": 5, "kinetic_energy_and_motion": "S 93%; bends BS₄ groups"}, {"frequency_cm-1": 417, "symmetry": "A", "area_percent_of_strongest": 13, "kinetic_energy_and_motion": "S 100%; stretches B–S symmetrically"}, {"frequency_cm-1": 438, "symmetry": "B", "area_percent_of_strongest": "<1", "kinetic_energy_and_motion": "S 52%, Al 47%; stretches Al–S"}, {"frequency_cm-1": 442, "symmetry": "E", "area_percent_of_strongest": "<1", "kinetic_energy_and_motion": "S 51%, Al 49%; stretches Al–S"}, {"frequency_cm-1": 584, "symmetry": "B", "area_percent_of_strongest": 10, "kinetic_energy_and_motion": "B 87%; stretches B–S antisymmetrically"}, {"frequency_cm-1": 604, "symmetry": "E", "area_percent_of_strongest": 8, "kinetic_energy_and_motion": "B 86%; stretches B–S antisymmetrically"}], "optical_modes_by_where_symmetry_allows_them": {"Raman": "3A", "Raman and infrared": "6B + 6E"}, "mean_electronic_permittivity": 6.06}, "structure": {"cell": {"a": 5.59, "c": 9.546}, "sites": [["Ag", "2a", 0, 0, 0], ["Ag", "2c", 0, 0.5, 0.25], ["Al", "2b", 0, 0, 0.5], ["B", "2d", 0, 0.5, 0.75], ["S", "8g", 0.1821, 0.2784, 0.6353]], "relaxed_in": "r²SCAN", "starting_structure": "a calculated one from the Alexandria database"}, "ground_state": {"method": "r²SCAN", "program": "dft", "energy_above_hull_meV_per_atom": 28, "magnetic_order": "none"}, "notes_on_the_results": {"notes": ["Its lines under 50 cm⁻¹ aren't counted among the strongest, in the shares or in the efficiencies. They lie close to the laser's own line, and their areas go nearly as the inverse square of an unsure frequency. As calculated, and in percent of the strongest line above 50 cm⁻¹, the area is 26 at 37 cm⁻¹.", "In the vibration at 306 cm⁻¹, with the largest move of an atom taken as 0.1 Å, the first-order changes of length include +0.03 Å for B–S (1.94 Å long), +0.07 Å for Al–S (2.26 Å long) and −0.08 to −0.05 Å for Ag–S (2.52 to 2.60 Å long, and changing most at 2.52).", "For the three strongest lines above 50 cm⁻¹, the sites with at least 15% of the kinetic energy are: S (100%) in the A line at 306 cm⁻¹; S (35%), Ag1 (35%) and Al (18%) in the B line at 93 cm⁻¹; S (39%), Ag1 (25%) and Ag2 (18%) in the E line at 127 cm⁻¹. An element's sites are numbered in the structure's order.", "With a least direct gap of only 2.74 eV in r²SCAN, the Raman strengths are rough, and in our test a gap of 1.2 eV gave ZnO the wrong strongest line. They grow fast as a gap narrows, so any error in the gap shows in them, and a laser of 2.33 eV that is near the real gap, or above it, gives other strengths, by resonance.", "Polar modes are given at their transverse frequencies, with only the Raman area that is scattered within about 15 cm⁻¹ of those. Their longitudinal and oblique waves scatter at other frequencies, up to 635 cm⁻¹, and are left out of the lines, the total and the shares.", "A separate calculation of its harmonic spectrum, by frozen waves, found no imaginary mode at its own wavevectors."]}, "run_times": {"this_property": ["r²SCAN DFPT Γ-point phonons, permittivity and Born charges with their ground state (8 atoms, 5×5×5 k-mesh, further k-points of its own for the field's response): 19 s on 16 vCPUs (AMD EPYC).", "r²SCAN DFPT Raman tensors and χ⁽²⁾ with their ground state (8 atoms, 4×4×4 k-mesh, 6×6×6 k-mesh for the density and further k-points of its own for the field's response): 71 s on 16 vCPUs (AMD EPYC).", "Together these used 24 vCPU-minutes."]}}